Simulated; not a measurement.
{"formula": "BaSrVS4", "space_group": "P2_1/m", "property": "dielectric response", "method": {"name": "r²SCAN+U+rVV10 (U = 1 eV on V) finite displacements for the vibrations and the Born charges, by forces and Berry phases, and HSE06 perturbation theory for the electronic permittivity, at 0 K, in its magnetic order and averaged over that order's domains", "program": "dft", "known_error": "In our tests of this method on magnetic insulators in which HSE06 gave a value, most of them with a U, the electronic permittivity was typically 5% from the measured one (12 crystals, whose mean errors reached 10%), and the static one typically 7% (15, many measured at room temperature, whose mean errors reached 21%)."}, "notes": ["Perturbation theory here doesn't take r²SCAN with spin, so the electronic permittivity is HSE06's, on the same structure.", "The indices and the reflectance, at normal incidence, hold well below the gap and above the vibrations, and the polarisability is by Clausius and Mossotti's relation. A single permittivity is a mean over directions, and the single index and the reflectance follow from the mean electronic permittivity. The principal indices are listed lowest first, and the birefringence is their spread.", "Tensors have x along a and y in the plane of a and b, and a Born tensor is that of the atom at its site's listed position, with a row for each direction of the field. An element's sites are numbered in the structure's order.", "The listed frequencies are harmonic, at Γ and transverse, with each degenerate set given once. Stability away from Γ wasn't calculated.", "The remaining notes are on the crystal's structure and ground state.", "r²SCAN+rVV10 can choose the wrong magnetic order, or give one to a crystal that really has none."], "caution": "Some of these results are doubtful; see the notes after them.", "structure": {"cell": {"a": 6.709, "b": 6.574, "c": 8.678, "beta": 108.63}, "sites": [["Ba", "2e", 0.213, 0.25, 0.4254], ["Sr", "2e", 0.2781, 0.25, 0.9527], ["V", "2e", 0.7135, 0.25, 0.8028], ["S", "2e", 0.8899, 0.25, 0.0634], ["S", "2e", 0.9149, 0.25, 0.6432], ["S", "4f", 0.5073, 0.0054, 0.2546]], "relaxed_in": "r²SCAN+rVV10", "starting_structure": "a calculated one from the Alexandria database"}, "values": {"static_permittivity": null, "electronic_permittivity": 5.17, "ionic_permittivity": null, "refractive_index": 2.27, "principal_refractive_indices": [2.192, 2.245, 2.381], "birefringence": 0.189, "reflectance_below_the_gap": 0.151, "electronic_polarisability_Å3_per_formula_unit": 25.3, "static_permittivity_tensor": null, "electronic_permittivity_tensor": [[4.83, 0, -0.07], [0, 5.67, 0], [-0.07, 0, 5.02]], "born_charges_e": [{"site": "Ba", "mean": 2.93, "tensor": [[2.49, 0, 0.2], [0, 2.59, 0], [-0.17, 0, 3.7]]}, {"site": "Sr", "mean": 2.21, "tensor": [[2.68, 0, -0.4], [0, 2.26, 0], [0.01, 0, 1.7]]}, {"site": "V", "mean": 2.81, "tensor": [[2.01, 0, -0.28], [0, 3.71, 0], [-0.16, 0, 2.71]]}, {"site": "S1", "mean": -1.97, "tensor": [[-1.38, 0, -0.3], [0, -1.63, 0], [-0.73, 0, -2.88]]}, {"site": "S2", "mean": -2.12, "tensor": [[-2.59, 0, 0.86], [0, -1.58, 0], [1.2, 0, -2.18]]}, {"site": "S3", "mean": -1.93, "tensor": [[-1.61, -0.25, -0.04], [-0.65, -2.67, -0.08], [-0.07, -0.09, -1.52]]}], "infrared_active_frequencies_cm-1": [28, 72, 81, 119, 120, 132, 143, 149, 150, 152, 164, 198, 201, 254, 387, 408, 438, 482], "permittivity_that_each_adds": null, "other_optical_frequencies_cm-1": [61, 65, 65, 86, 90, 105, 106, 120, 135, 142, 152, 154, 160, 177, 193, 213, 246, 392, 412, 430, 477], "highest_polar_longitudinal_frequency_cm-1": 500}, "ground_state": {"method": "r²SCAN+rVV10", "program": "dft", "energy_above_hull_meV_per_atom": 41, "magnetic_order": "ferromagnetic", "kind_of_order_is_decided_in_this_method": false}, "notes_on_the_results": {"notes": ["In r²SCAN+rVV10 the gap is under 0.3 eV, so the crystal was relaxed again in r²SCAN+U+rVV10, with a U of 1 eV on V. These results are for that crystal, and the structure that is given is the one from which it began. The new cell is 0.4% larger, and its gap on the k-mesh is 0.33 eV.", "The static permittivity is too unsure to count as a result. It rests on a polar vibration so soft, at 28 cm⁻¹, that a small error in the forces would change it by more than a fifth. As calculated, the static permittivity would be 51.3 along b, and from 9.46 to 10.3 in the plane of a and c, with a mean of 23.7. The polar vibrations' mean frequency, weighted by what each adds and taken over inverse squares, is only roughly 32 cm⁻¹.", "The lowest optical vibration's kinetic energy is 67% S and 32% Sr, and the highest one's 51% S and 48% V.", "Where the gap without exact exchange is narrow or closed, as it is here, HSE06's electronic permittivity can be far off.", "The structure's symmetry forbids piezoelectricity.", "For comparison, the crystal was relaxed again and calculated wholly in PBEsol, with a U of 2.4 eV on V, without dispersion forces. Against the new cell's, its volume there is 2.8% smaller. Its gap on the k-mesh is then 0.32 eV. That gives a mean electronic permittivity of 6.54 and no firm static one, with the lowest vibration at 19 cm⁻¹. That relaxation, and any run in PBEsol with phonons or Berry phases, count in this record's times, but not in its values.", "The remaining notes are on the crystal's structure and ground state.", "The magnetic order is undecided, since an order that lay near or below parallel spins in rougher runs has no final run on this structure.", "A distortion to a lower symmetry strains the crystal by up to 0.5% and shifts atoms by up to 0.03 Å, which is averaged out in the structure that is given.", "Calculated moments can open a gap as narrow as this crystal's in one that is really a metal, as r²SCAN's do in TaSe₂, though a real gap may also be wider."]}, "run_times": {"this_property": ["r²SCAN+U+rVV10 single point, 4 runs (spin-polarised): from 13 s (28 atoms, 18 k-points) to 55 s (28 atoms, 64 k-points) on 16 vCPUs (AMD EPYC), summing to 1.7 min.", "r²SCAN+U+rVV10 search for the lowest filling of the orbitals (28 atoms, 4 k-points, spin-polarised, light settings): 18 min on 4 vCPUs (Intel Xeon).", "r²SCAN+U+rVV10 relaxation, 2 runs (28 atoms, spin-polarised): 78 s (36 k-points, 7 steps) and 2.7 min (64 k-points, 2 steps) on 16 vCPUs.", "r²SCAN+U+rVV10 single point with band energies, 3 runs (14 atoms, 96 k-points, spin-polarised): from 15 s (bands at 37 k-points) to 28 s (bands at 196 k-points) on 16 vCPUs (AMD EPYC), summing to 59 s.", "r²SCAN+U+rVV10 finite-difference Γ-point phonons with their ground state, 2 runs (14 atoms, spin-polarised): 35 min (96 k-points) and 37 min (420 k-points) on 16 vCPUs.", "r²SCAN+U+rVV10 single point with Berry-phase polarisation, 43 runs (14 atoms, 180 k-points, spin-polarised): 37 s to 2.5 min each on 16 vCPUs, summing to 46 min.", "HSE06 single point (14 atoms, 24 k-points, spin-polarised): 18 min on 16 vCPUs (AMD EPYC).", "HSE06 DFPT permittivity and Born charges with their ground state (14 atoms, 24 k-points, further k-points of its own for the field's response, spin-polarised): 14 min on 32 vCPUs (Intel Xeon).", "PBEsol+U single point, 4 runs (spin-polarised): from 9 s (14 atoms, 96 k-points) to 29 s (28 atoms, 64 k-points) on 16 vCPUs, summing to 77 s.", "PBEsol+U search for the lowest filling of the orbitals (28 atoms, 4 k-points, spin-polarised, light settings): 15 min on 4 vCPUs (Intel Xeon).", "PBEsol+U relaxation, 2 runs (28 atoms, spin-polarised): 28 s (64 k-points, 2 steps) and 46 s (36 k-points, 7 steps) on 16 vCPUs (AMD EPYC).", "PBEsol+U single point with band energies, 3 runs (14 atoms, 96 k-points, spin-polarised): from 11 s (bands at 27 k-points) to 49 s (bands at 208 k-points) on 16 vCPUs, summing to 72 s.", "PBEsol+U DFPT Γ-point phonons, permittivity and Born charges with their ground state (14 atoms, 96 k-points, further k-points of its own for the field's response, spin-polarised): 4.6 min on 16 vCPUs (AMD EPYC).", "PBEsol+U DFPT Γ-point phonons with their ground state (14 atoms, 420 k-points, spin-polarised): 15 min on 16 vCPUs (AMD EPYC).", "Together these used 54 vCPU-hours."]}}